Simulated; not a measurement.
{"formula": "Ta2V2C3", "space_group": "C2/m", "property": "surface energy and work function", "of": {"face": "(3 1 -1)", "termination": "V, with Ta2C3 at 0.19 Å beneath it as cut"}, "method": {"name": "r²SCAN on a slab", "program": "dft", "known_error": "In our r²SCAN tests, work functions were 0.2 eV too low on average and up to 0.7 (37 faces of 16 crystals), and five elements' mean surface energies within 21% of measurement; compounds' are untested."}, "notes": ["The surface stress is rough: in our test on one face of a metal, it went from 0.8 to 1.9 N/m with the mesh and the thickness.", "The slab is bare and stoichiometric. A learned potential (PET-OMat) chose its cut and starting positions, from which r²SCAN relaxed it. A reconstruction may have been missed, and no other thickness was tried.", "The values leave out spin–orbit coupling."], "structure": {"cell": {"a": 10.317, "b": 3.064, "c": 5.201, "beta": 106.11}, "sites": [["Ta", "4i", 0.3832, 0, 0.1426], ["V", "4i", 0.1466, 0, 0.3519], ["C", "2a", 0, 0, 0], ["C", "4i", 0.2475, 0, 0.7471]], "relaxed_in": "r²SCAN", "starting_structure": "a calculated one from the Alexandria database", "slab": {"atoms": 35, "thickness_A": 11.1, "surface_cell": {"a": 6.04, "b": 6.41, "gamma": 67.3}}}, "values": {"surface_energy_J_per_m2": 2.09, "work_function_eV": 3.93, "tensile_surface_stress_averaged_over_directions_N_per_m": 3.6, "outer_atoms_move_out_from_slab_middle_A": {"V": -0.26}}, "ground_state": {"method": "r²SCAN", "program": "dft", "energy_above_hull_meV_per_atom": 2, "magnetic_order": "none"}, "notes_on_the_results": {"notes": ["The cut breaks 22.4 Ta–V (2.94 to 3.13 Å), 11.2 Ta–C (2.20 to 2.22 Å), 11.2 Ta–Ta (3.06 to 3.16 Å), 8.4 V–V (2.73 to 3.06 Å) and 5.6 V–C (2.03 Å) bonds per nm², for the two new faces together."]}, "run_times": {"this_property": ["The learned potential PET-OMat, first guess at the structure, which DFT may not use (7 atoms): 9 s on 4 vCPUs (AMD EPYC).", "The learned potential PET-OMat, screening and relaxations of candidate slabs, 3 runs (at most 112 atoms): from 30 s (1 face) to 1.8 min (15 faces) on 16 vCPUs, summing to 3.4 min.", "r²SCAN relaxation in a fixed cell (35 atoms, 36 k-points, cell with vacuum, 6 steps): 4 s on one H100 GPU.", "r²SCAN single point, 2 runs: 20 s (7 atoms, 2,430 k-points) and 40 s (35 atoms, 81 k-points, cell with vacuum) on 16 vCPUs (AMD EPYC).", "r²SCAN single point (7 atoms, 2,574 k-points): 63 s on 4 vCPUs (Intel Xeon 6975P-C).", "r²SCAN relaxation in a fixed cell, 3 runs (cell with vacuum, 6 steps): from 23 s (21 atoms, 84 k-points) to 56 s (42 atoms, 42 k-points) on 16 vCPUs (AMD EPYC), summing to 1.9 min.", "r²SCAN single point, 5 runs: from 21 s (7 atoms, 2,772 k-points) to 64 s (42 atoms, 99 k-points, cell with vacuum) on 16 vCPUs, summing to 3.1 min.", "Together these used 2.6 vCPU-hours and 4 s of an H100.", "These runs were for 4 cuts of its faces together."]}}